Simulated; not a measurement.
{"material": "amorphous Ge₃₈Se₅₄S₈", "nominal_atomic_percent": {"Ge": 38.0, "S": 8.0, "Se": 54.0}, "how_its_cells_were_made": "A learned potential (a NEP) cooled 6 melts of about 100 atoms (starting temperature 1200 K) at 0.7 K/ps, under 0.3 GPa, and another, PET-MAD, annealed them. VASP, in r²SCAN+rVV10 without spin, then relaxed each glass's atoms and volume at 0 K. The melts were cooled under a load, which was chosen to bring six trial glasses near their measured densities. So fast a quench leaves more disorder than a real glass has, and the composition may really crystallise or unmix.", "cell": "Number 1 of 6. One cell's values scatter about the glass's.", "atoms_in_the_cell": {"Ge": 38, "S": 8, "Se": 54}, "structure": {"method": "A learned potential's quench, last relaxed in r²SCAN+rVV10 by our DFT code.", "cubic_cell_side_angstrom": 14.254, "positions_angstrom": {"Ge": [[3.59, 1.61, 7.78], [6.85, 2.14, 9.36], [4.74, 5.88, 12.84], [3.02, 13.91, 6.3], [8.46, 7.42, 5.62], [0.61, 7.72, 3.87], [11.09, 4.35, 0.25], [12.44, 12.07, 0.29], [3.03, 2.41, 3.7], [2.16, 8.3, 8.48], [1.54, 7.02, 11.91], [5.87, 13.88, 13.74], [1.99, 10.55, 5.69], [9.2, 4.5, 10.93], [3.46, 11.58, 12.32], [0.32, 10.23, 10.78], [10.42, 1.59, 2.76], [6.98, 10.18, 1.38], [12.35, 9.58, 2.48], [3.89, 12.84, 3.36], [8.12, 10.01, 8.13], [11.17, 13.04, 3.78], [4.45, 2.98, 0.4], [13.32, 3.46, 11.76], [11.73, 6.17, 5.57], [8.16, 11.57, 4.31], [10.66, 1.66, 11.06], [2.87, 5.56, 5.77], [2.67, 4.63, 9.49], [10.17, 7.14, 8.69], [7.11, 10.51, 11.43], [4.97, 8.2, 13.95], [13.49, 14.11, 12.31], [2.52, 0.92, 11.73], [13.35, 13.43, 9.77], [5.19, 2.99, 6.47], [9.32, 4.94, 3.38], [9.14, 13.1, 9.9]], "S": [[2.7, 10.83, 3.64], [4.95, 0.94, 9.47], [8.82, 10.11, 2.59], [10.51, 4.34, 5.18], [2.09, 11.58, 10.53], [10.3, 3.29, 9.45], [0.18, 9.22, 8.8], [11.04, 14.11, 9.23]], "Se": [[7.2, 9.48, 5.95], [1.83, 3.47, 5.43], [7.77, 12.38, 8.11], [3.31, 13.57, 13.66], [13.12, 12.18, 2.66], [8.44, 2.86, 2.73], [6.83, 4.26, 10.5], [9.28, 3.5, 13.13], [4.97, 5.35, 6.83], [10.44, 11.5, 5.35], [12.52, 11.32, 10.64], [10.58, 8.08, 4.81], [8.07, 0.75, 10.96], [9.23, 11.55, 11.68], [13.6, 5.72, 4.23], [5.5, 8.46, 2.03], [9.52, 13.68, 2.18], [6.1, 12.32, 1.51], [14.22, 9.27, 5.55], [8.24, 6.26, 7.67], [3.65, 9.42, 7.07], [9.97, 6.73, 11.03], [12.11, 2.62, 1.49], [10.33, 6.15, 1.61], [2.45, 6.12, 13.85], [1.43, 6.14, 7.59], [2.37, 3.22, 1.6], [10.4, 9.49, 8.37], [5.43, 12.1, 11.05], [1.65, 2.47, 8.83], [5.64, 1.22, 1.38], [11.48, 9.97, 0.13], [4.17, 2.67, 12.33], [0.45, 5.27, 10.59], [0.51, 1.83, 13.13], [3.3, 9.96, 13.98], [1.25, 12.44, 6.96], [0.33, 12.39, 13.64], [3.32, 7.86, 10.5], [7.33, 9.14, 13.39], [5.34, 2.43, 4.17], [5.0, 12.87, 5.65], [11.63, 0.92, 4.69], [7.35, 6.13, 4.0], [2.9, 7.04, 3.94], [5.74, 4.94, 0.63], [12.19, 6.2, 7.9], [12.95, 5.24, 13.43], [6.85, 8.84, 9.75], [11.39, 13.93, 13.54], [1.9, 0.35, 4.23], [0.23, 8.56, 1.73], [14.19, 8.66, 12.48], [7.43, 2.39, 7.09]]}}, "density": {"method": "The volume that VASP's r²SCAN+rVV10 gave after the learned potential's quench.", "known_error": "It was about 4% under the measured density in 32 chalcogenide glasses and films.", "g_per_cm3": 4.17}, "thermal_conductivity": {"method": "Calculated by the harmonic theory of Allen and Feldman, in r²SCAN+rVV10 without spin, by our plane-wave PAW DFT code. That relaxed the cell's atoms again at its volume, to 0.003 eV/Å, and found its force constants by perturbation theory, at 300 eV and Γ. They were interpolated to 4×4×4 wavevectors, with the long-ranged forces of the Born charges. A mode's diffusivity sums its couplings to the others by the heat flux, and we gave that sum's delta function a Gaussian's standard deviation of 0.44 meV, which is four spacings of the lower half of the modes. The modes have Bose–Einstein statistics, and the structure is frozen at every temperature. Anharmonicity, the long free paths of sound waves, any electrons' heat and a film's interfaces are left out.", "known_error": "It usually reads low, and it failed its check on changes. For about 35 chalcogenide glasses and films at room temperature, it gave a median of about 0.75 of the measured value, and 0.6 to 1.15 for eight in ten. Most bulk selenides read about 0.7, as did Ge₂Sb₂Te₅, the best-measured film, while one laboratory's films and two Te-rich glasses mostly read high. It followed the changes among bulk Ge–Ga–Se glasses, but among like tellurides it did worse than assuming none. Other temperatures are unchecked, and many such glasses soften or crystallise below 600 K.", "at_300_k_w_per_m_k": 0.18, "along_x_y_and_z_at_300_k_w_per_m_k": [0.131, 0.233, 0.174], "by_temperature_w_per_m_k": {"100 K": 0.157, "150 K": 0.169, "200 K": 0.175, "250 K": 0.178, "300 K": 0.18, "400 K": 0.181, "500 K": 0.182, "600 K": 0.183}}, "dielectric_response": {"method": "Perturbation theory in r²SCAN+rVV10 by our DFT code, on one shifted k-point, with the ions' part from the harmonic modes at Γ. One soft mode can dominate that part in a cell.", "known_error": "These weren't checked against measurements, and defect levels in a quenched cell's gap can inflate them. In 99 chalcogenide cells the electronic constant was a median 6% above that of a method in VASP, and the static one 9%.", "electronic_dielectric_constant": 6.71, "static_dielectric_constant": 10.6, "mean_born_charges_e": {"Ge": 2.34, "S": -1.68, "Se": -1.4}}, "run_times": ["r²SCAN+rVV10 relaxation, perturbation theory with a field and Allen–Feldman sums in our DFT code (100 atoms): 1,078 s on 16 vCPUs (AMD EPYC)."]}